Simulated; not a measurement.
{"formula": "Sc6VBi2", "space_group": "P-62m", "property": "magnetocrystalline anisotropy and orbital moments", "method": {"name": "r²SCAN with spin–orbit coupling, in the projected form, by second variation, summed by tetrahedra", "program": "dft", "known_error": "On 20 ferromagnetic metals in our tests, given their measured structures and orders, it had the measured easy direction for 16 and the anisotropy constant within a factor of two for 10, but another order can reverse its sign. r²SCAN has no unique form for spins that can tilt. On 60 random magnets with small cells, in the DFT code but with smearing, older PAW data and coarser k-meshes, the spin–orbit part in its multicollinear form, which we trust less, differed from the projected form's by a median of 21%, and had the other sign for 6. In the projected form, second variation came within 10% of self-consistent runs for 56 of the 58 of those that had both."}, "notes": ["With so heavy an element, second variation can be a third off a self-consistent result.", "The anisotropy is for 0 K, and includes the dipolar energy. We haven't tested the orbital moments against measurements.", "An element's sites are numbered as they come in the structure.", "The remaining notes are on the crystal's structure and ground state.", "r²SCAN can give a metal moments that are too large, or that the real one lacks, and can choose the wrong order."], "structure": {"cell": {"a": 7.791, "c": 4.088}, "sites": [["Sc", "3f", 0.3969, 0, 0], ["Sc", "3g", 0.7618, 0, 0.5], ["V", "1a", 0, 0, 0], ["Bi", "2d", "1/3", "2/3", 0.5]], "relaxed_in": "r²SCAN", "starting_structure": "a calculated one from the Alexandria database"}, "values": {"anisotropy_constant_MJ_per_m3": -0.18, "anisotropy_energy_meV_per_magnetic_atom": -0.24, "easy_plane_at_right_angles_to": "c", "direction_is_clear_of_the_k_point_error": true, "orbital_moments_μB": {"spins along c": {"Sc1": -0.013, "Sc2": -0.001, "V": -0.022, "Bi": 0.006}, "spins along a": {"Sc1": 0.002, "Sc2": -0.01, "V": -0.025, "Bi": 0.008}}}, "ground_state": {"method": "r²SCAN", "program": "dft", "energy_above_hull_meV_per_atom": 14, "magnetic_order": "ferrimagnetic"}, "notes_on_the_results": {"notes": ["Spin–orbit coupling is added to the collinear state by second variation. In r²SCAN the spin moments within atomic spheres are Sc1 0.31, Sc2 0.16, V −2.12 μB. The magnetic atoms are taken to be those of V.", "The spins lie in the plane at right angles to c. Along c they cost 0.240 meV per magnetic atom more, so K = −0.179 MJ/m³, to within about 0.030 from the k-points and how they are summed.", "In meV per magnetic atom, the energy along a less that along c is made of −0.175 from spin–orbit coupling in second variation with smearing, −0.080 from removing the smearing and +0.014 from the dipolar fields between the atoms (without a sample's shape). Half the change in each element's spin–orbit energy is Sc +0.007, V −0.001, Bi −0.167. That splits what two elements cause together equally between them, and would add up to the first part if second order were exact.", "Orbital moments are means over a site's atoms, projected on orthogonalised (Löwdin) atomic orbitals, in second variation, and positive where parallel to the atom's spin.", "The dipolar part is summed over the spin density of the run without spin–orbit coupling. It leaves out each atom's field on itself, taking an atom to be all the points that lie nearest to it. With touching spheres as the atoms, it would be +0.011 meV per magnetic atom, in place of +0.014.", "In its projected form, r²SCAN sees the spin density only along the direction that is being tested, so a tilt of the spins away from that direction has no exchange field.", "The finest k-mesh has 1,800 points. The directions' energies are summed on it by tetrahedra, which have no smearing but converge more slowly with the k-mesh. The density, the spin and orbital moments and the elements' shares have a Gaussian smearing of 0.1 eV. The PAW data and the cutoff, of 429 eV, are the defaults of the DFT code."]}, "run_times": {"this_property": ["r²SCAN single point (9 atoms, 225 k-points, spin-polarised): 86 s on 4 vCPUs (Intel Xeon).", "NumPy and SciPy, dipolar sum over the spin density: 7 s on 4 vCPUs (Intel Xeon).", "r²SCAN single point with force-theorem magnetic anisotropy, continued from the converged state (9 atoms, 225 k-points, 1,800-point k-mesh for the non-self-consistent bands, spin-polarised): 3.5 min on 4 vCPUs (Intel Xeon).", "Together these used 20 vCPU-minutes."]}}